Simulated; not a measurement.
{"formula": "ScNi2RuC", "space_group": "P4/mmm", "property": "optical response and colour of a metal", "method": {"name": "r²SCAN", "program": "dft", "known_error": "In our tests on 21 metals, its reflectance near 633 nm missed the measured one by 4 percentage points in the median, but by 19 to 28 in copper, TiN and AuAl₂, and in an earlier test by 38 in VN."}, "notes": ["The spectrum is that of independent particles, without local fields or spin–orbit coupling. The free electrons' damping isn't calculated, but taken as 0.1 eV. The transitions between bands are smeared by 0.1 eV, and their lifetimes, which would smooth peaks and dips, are left out.", "A reflectance is a flat surface's at normal incidence, and the colour is that of its mirror reflection in daylight. They and ε are means over polarisations. The film is free-standing and has that mean ε, and the sunlight is AM1.5G. The sphere is far smaller than the wavelength, and a value for a range is a mean over photon energy.", "The lowest plasmon is taken as the first energy at which ε₁ rises through zero with an ε₂ under 2, or under 5 if that zero is sharp. The strongest peak of energy loss can lie far higher. Over 8 eV ε₁ often grazes zero, so the plasmon can be many eV wide, and another zero could have counted. Its energy hasn't been tested against measurement."], "structure": {"cell": {"a": 3.863, "c": 4.016}, "sites": [["Sc", "1a", 0, 0, 0], ["Ni", "2e", 0, 0.5, 0.5], ["Ru", "1c", 0.5, 0.5, 0], ["C", "1d", 0.5, 0.5, 0.5]], "relaxed_in": "r²SCAN", "starting_structure": "a calculated one from the Alexandria database"}, "values": {"unscreened_plasma_energy_of_free_electrons_eV": 3.72, "least_unscreened_plasma_energy_over_polarisations_eV": 3.11, "polarisation_of_plasmon_and_onset": "along c", "lowest_plasmon_eV": 14.67, "interband_onset_eV": null, "reflectance_percent": {"450 nm": 45, "550 nm": 49, "633 nm": 52, "650 nm": 52}, "permittivity_at_633_nm": {"ε1": 7.5, "ε2": 23}, "interband_ε2": {"0.5 eV": 34, "0.75 eV": 24, "1 eV": 17, "1.25 eV": 17, "1.5 eV": 16, "2 eV": 22, "3 eV": 16, "5 eV": 8.9}, "colour_CIELAB": {"L*": 76, "a*": 1, "b*": 4, "C*": 4}, "sunlight_absorbed_by_an_opaque_piece_percent": 50, "daylight_through_a_10_nm_film_percent": 23, "width_of_hyperbolic_range_eV": 0.0, "absorption_of_a_small_sphere_in_water_um2_per_um3": {"400 to 700 nm": 12, "700 to 1350 nm": 5.4}, "mean_interband_ε2_from_800_to_2500_nm": 20}, "ground_state": {"method": "r²SCAN", "program": "dft", "energy_above_hull_meV_per_atom": 26, "magnetic_order": "none"}, "notes_on_the_results": {"notes": ["The free electrons' plasma energy is 3.72 eV (3.1 across c and 4.7 along c). The plasmon is given for light polarised along c, where the crystal conducts best. That polarisation's ε₁ first rises through zero at 1.27 eV, but with an ε₂ of 8.2 that is too damped to count as a plasmon. The lowest zero that is sharp, or has little loss, is the plasmon at 14.67 eV.", "Up to 8 eV, the mean ε₂ of the transitions between bands has local peaks of 23 at 1.9 eV, 18 at 3.7 eV and 7.6 at 7.4 eV. For light polarised along c, the ε₂ of the transitions between bands is already over 1 at 0.3 eV, the lowest energy that is looked at, so no onset is given. A clear window, in which it stays under 1 just above the plasmon, is looked for only where the plasmon lies under 5 eV.", "At 633 nm, depending on the polarisation, it reflects 54% across c and 48% along c, a contrast of 7 points by the unrounded values.", "Between 0.5 and 5 eV, a small sphere of it in water absorbs with its most prominent peak at 1.25 eV, where its cross-section for each volume is 7.5 μm² per μm³ and ε is −0.93 + 8.5i for the polarisation that absorbs most. By 5 eV that cross-section has risen further, to 59. The sphere's plasmon needs ε₁ near −3.5 and a small ε₂.", "From 0.73 eV to 1.26 eV, ε₁ is negative for one polarisation and positive for another, and that is the widest of several such stretches. But to count as hyperbolic it has to be larger in size than ε₂ in both, and no such range is 0.05 eV wide. Within that stretch it comes nearest at 1.08 eV, where ε is 13 + 21i across c and −9.4 + 13i along c."]}, "run_times": {"this_property": ["r²SCAN single point with independent-particle optics (5 atoms, 972 k-points, 486-point k-mesh for the optics, 75 bands, k·p interpolation between the k-points): 41 s on 4 vCPUs (AMD EPYC)."]}}